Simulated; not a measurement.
{"series": "O going under CoSi(100)", "what_changes": "the coverage", "about": "These values are gathered from the members' own records, and the series may have further members that aren't given here. A pair of members is compared in the methods that have both. The methods disagree on it if two put it in opposite orders, each by more than any stated margin, and it's otherwise too close to tell if one is within that margin. Signs are counted likewise. A percentage is null where the mean size is within the margin. Agreement between methods doesn't show that they're right.", "quantities": [{"quantity": "the shallow state's energy over that on the face, in eV", "methods_and_checks": ["Plane-wave PAW DFT in VASP 6.6.1, with its usual datasets at 450 eV. rev-vdW-DF2 made the structures, from the proposals of the learned potential PET-MAD. RPBE, BEEF-vdW and r²SCAN+rVV10 are single points on those, with all lengths scaled to each one's own lattice. The face is an ideal one, in a small cell with no other defect, and energies are electronic unless they say otherwise. The shallow zone is the first 2 to 3 Å under the face, and the deep one the next as many. The values are for one atom going under, while any others stay on the face. Our check against measurements, mostly quoted ones, had only lone atoms in pure metals, with no halogen and only two on a lattice site. It added the interstitials' zero-point energies. For the deepest H's energy against the enthalpy of solution in the bulk, in 14 cases (H), rev-vdW-DF2 was off by a mean 0.11 eV (24% of their mean size), and by 21% in the changes between them, which met our mark. The first figure is 42% in RPBE, 52% in BEEF-vdW and 23% in r²SCAN+rVV10. For the face's state against the deepest, beside the enthalpy of segregation, in 15 cases (C, S, Si and H), rev-vdW-DF2 was off by a mean 0.29 eV (23% of their mean size), and by 56% in the changes between them, which missed our mark. The first figure is 25% in RPBE, 25% in BEEF-vdW and 30% in r²SCAN+rVV10. Those on a lattice site were off by 0.70 eV (50%) and 0.75 eV (79%), against measurements that we had marked beforehand as weak. For the barriers against measured ones, most of which are of diffusion in the bulk and were set beside the inner hop's, in 15 cases (C, H, N and O), rev-vdW-DF2 was off by a mean 0.24 eV (18% of their mean size), and by 34% in the changes between them, which missed our mark. The first figure is 17% in RPBE, 19% in BEEF-vdW and 19% in r²SCAN+rVV10."], "members": [{"member": "1.3 on each nm²", "note": "The clean slab may be a magnet, as its test with spin gave no usable energy. The top before the deep state may be too high, as another route couldn't be settled in DFT. Its proposed saddle didn't converge.", "rev-vdW-DF2": 2.68, "RPBE": 2.93, "BEEF-vdW": 2.9, "r²SCAN+rVV10": 2.94}, {"member": "5.1 on each nm²", "note": "The clean slab may be a magnet, as its test with spin gave no usable energy. The top before the shallow state is mainly a motion of other atoms than the one that goes in, so its prefactors are rough. The top before the deep state is 0.02 eV lower with spin in rev-vdW-DF2, with a moment of 0.7 μB. Every method's energy includes that gain, and the structure wasn't relaxed with it.", "rev-vdW-DF2": 1.49, "RPBE": 1.75, "BEEF-vdW": 1.73, "r²SCAN+rVV10": 1.68}, {"member": "10.3 on each nm²", "note": "The clean slab may be a magnet, as its test with spin gave no usable energy. The state on the face isn't the lowest that was found. A structure with one of the film's atoms moved by over 1.5 Å lies 0.73 eV lower, in rev-vdW-DF2 on the structures' mesh, and such structures weren't sought for themselves. ", "rev-vdW-DF2": 1.22, "RPBE": 1.19, "BEEF-vdW": 1.26, "r²SCAN+rVV10": 1.3}], "agreement": {"margin": 0.05, "all methods": {"on_each_member's_sign": {"agree": 3, "disagree": 0}, "on_each_pair's_order": {"agree": 3, "disagree": 0}}, "RPBE against rev-vdW-DF2": {"on_each_member's_sign": {"agree": 3, "disagree": 0}, "on_each_pair's_order": {"agree": 3, "disagree": 0}, "mean_difference": 0.16, "mean_absolute_difference_as_percent_of_the_mean_size": 10.0, "mean_absolute_difference_in_changes_between_members_as_percent_of_their_mean_size": 19.9}, "BEEF-vdW against rev-vdW-DF2": {"on_each_member's_sign": {"agree": 3, "disagree": 0}, "on_each_pair's_order": {"agree": 3, "disagree": 0}, "mean_difference": 0.167, "mean_absolute_difference_as_percent_of_the_mean_size": 9.3, "mean_absolute_difference_in_changes_between_members_as_percent_of_their_mean_size": 13.7}, "r²SCAN+rVV10 against rev-vdW-DF2": {"on_each_member's_sign": {"agree": 3, "disagree": 0}, "on_each_pair's_order": {"agree": 3, "disagree": 0}, "mean_difference": 0.177, "mean_absolute_difference_as_percent_of_the_mean_size": 9.8, "mean_absolute_difference_in_changes_between_members_as_percent_of_their_mean_size": 12.3}}}, {"quantity": "the deep state's energy over that on the face, in eV", "methods_and_checks": ["Plane-wave PAW DFT in VASP 6.6.1, with its usual datasets at 450 eV. rev-vdW-DF2 made the structures, from the proposals of the learned potential PET-MAD. RPBE, BEEF-vdW and r²SCAN+rVV10 are single points on those, with all lengths scaled to each one's own lattice. The face is an ideal one, in a small cell with no other defect, and energies are electronic unless they say otherwise. The shallow zone is the first 2 to 3 Å under the face, and the deep one the next as many. The values are for one atom going under, while any others stay on the face. Our check against measurements, mostly quoted ones, had only lone atoms in pure metals, with no halogen and only two on a lattice site. It added the interstitials' zero-point energies. For the deepest H's energy against the enthalpy of solution in the bulk, in 14 cases (H), rev-vdW-DF2 was off by a mean 0.11 eV (24% of their mean size), and by 21% in the changes between them, which met our mark. The first figure is 42% in RPBE, 52% in BEEF-vdW and 23% in r²SCAN+rVV10. For the face's state against the deepest, beside the enthalpy of segregation, in 15 cases (C, S, Si and H), rev-vdW-DF2 was off by a mean 0.29 eV (23% of their mean size), and by 56% in the changes between them, which missed our mark. The first figure is 25% in RPBE, 25% in BEEF-vdW and 30% in r²SCAN+rVV10. Those on a lattice site were off by 0.70 eV (50%) and 0.75 eV (79%), against measurements that we had marked beforehand as weak. For the barriers against measured ones, most of which are of diffusion in the bulk and were set beside the inner hop's, in 15 cases (C, H, N and O), rev-vdW-DF2 was off by a mean 0.24 eV (18% of their mean size), and by 34% in the changes between them, which missed our mark. The first figure is 17% in RPBE, 19% in BEEF-vdW and 19% in r²SCAN+rVV10."], "members": [{"member": "1.3 on each nm²", "note": "The clean slab may be a magnet, as its test with spin gave no usable energy. The top before the deep state may be too high, as another route couldn't be settled in DFT. Its proposed saddle didn't converge.", "rev-vdW-DF2": 3.32, "RPBE": 3.55, "BEEF-vdW": 3.56, "r²SCAN+rVV10": 3.62}, {"member": "5.1 on each nm²", "note": "The clean slab may be a magnet, as its test with spin gave no usable energy. The top before the shallow state is mainly a motion of other atoms than the one that goes in, so its prefactors are rough. The top before the deep state is 0.02 eV lower with spin in rev-vdW-DF2, with a moment of 0.7 μB. Every method's energy includes that gain, and the structure wasn't relaxed with it.", "rev-vdW-DF2": 2.8, "RPBE": 3.02, "BEEF-vdW": 3.07, "r²SCAN+rVV10": 3.16}, {"member": "10.3 on each nm²", "note": "The clean slab may be a magnet, as its test with spin gave no usable energy. The state on the face isn't the lowest that was found. A structure with one of the film's atoms moved by over 1.5 Å lies 0.73 eV lower, in rev-vdW-DF2 on the structures' mesh, and such structures weren't sought for themselves. ", "rev-vdW-DF2": 2.74, "RPBE": 2.79, "BEEF-vdW": 2.87, "r²SCAN+rVV10": 3.1}], "agreement": {"margin": 0.05, "all methods": {"on_each_member's_sign": {"agree": 3, "disagree": 0}, "on_each_pair's_order": {"agree": 3, "disagree": 0}}, "RPBE against rev-vdW-DF2": {"on_each_member's_sign": {"agree": 3, "disagree": 0}, "on_each_pair's_order": {"agree": 3, "disagree": 0}, "mean_difference": 0.167, "mean_absolute_difference_as_percent_of_the_mean_size": 5.6, "mean_absolute_difference_in_changes_between_members_as_percent_of_their_mean_size": 31.0}, "BEEF-vdW against rev-vdW-DF2": {"on_each_member's_sign": {"agree": 3, "disagree": 0}, "on_each_pair's_order": {"agree": 3, "disagree": 0}, "mean_difference": 0.213, "mean_absolute_difference_as_percent_of_the_mean_size": 7.2, "mean_absolute_difference_in_changes_between_members_as_percent_of_their_mean_size": 24.1}, "r²SCAN+rVV10 against rev-vdW-DF2": {"on_each_member's_sign": {"agree": 3, "disagree": 0}, "on_each_pair's_order": {"agree": 3, "disagree": 0}, "mean_difference": 0.34, "mean_absolute_difference_as_percent_of_the_mean_size": 11.5, "mean_absolute_difference_in_changes_between_members_as_percent_of_their_mean_size": 10.3}}}, {"quantity": "the barrier from the face to the shallow state, in eV", "methods_and_checks": ["Plane-wave PAW DFT in VASP 6.6.1, with its usual datasets at 450 eV. rev-vdW-DF2 made the structures, from the proposals of the learned potential PET-MAD. RPBE, BEEF-vdW and r²SCAN+rVV10 are single points on those, with all lengths scaled to each one's own lattice. The face is an ideal one, in a small cell with no other defect, and energies are electronic unless they say otherwise. The shallow zone is the first 2 to 3 Å under the face, and the deep one the next as many. The values are for one atom going under, while any others stay on the face. Our check against measurements, mostly quoted ones, had only lone atoms in pure metals, with no halogen and only two on a lattice site. It added the interstitials' zero-point energies. For the deepest H's energy against the enthalpy of solution in the bulk, in 14 cases (H), rev-vdW-DF2 was off by a mean 0.11 eV (24% of their mean size), and by 21% in the changes between them, which met our mark. The first figure is 42% in RPBE, 52% in BEEF-vdW and 23% in r²SCAN+rVV10. For the face's state against the deepest, beside the enthalpy of segregation, in 15 cases (C, S, Si and H), rev-vdW-DF2 was off by a mean 0.29 eV (23% of their mean size), and by 56% in the changes between them, which missed our mark. The first figure is 25% in RPBE, 25% in BEEF-vdW and 30% in r²SCAN+rVV10. Those on a lattice site were off by 0.70 eV (50%) and 0.75 eV (79%), against measurements that we had marked beforehand as weak. For the barriers against measured ones, most of which are of diffusion in the bulk and were set beside the inner hop's, in 15 cases (C, H, N and O), rev-vdW-DF2 was off by a mean 0.24 eV (18% of their mean size), and by 34% in the changes between them, which missed our mark. The first figure is 17% in RPBE, 19% in BEEF-vdW and 19% in r²SCAN+rVV10."], "members": [{"member": "1.3 on each nm²", "note": "The clean slab may be a magnet, as its test with spin gave no usable energy. The top before the deep state may be too high, as another route couldn't be settled in DFT. Its proposed saddle didn't converge.", "rev-vdW-DF2": 3.03, "RPBE": 3.2, "BEEF-vdW": 3.21, "r²SCAN+rVV10": 3.32}, {"member": "5.1 on each nm²", "note": "The clean slab may be a magnet, as its test with spin gave no usable energy. The top before the shallow state is mainly a motion of other atoms than the one that goes in, so its prefactors are rough. The top before the deep state is 0.02 eV lower with spin in rev-vdW-DF2, with a moment of 0.7 μB. Every method's energy includes that gain, and the structure wasn't relaxed with it.", "rev-vdW-DF2": 1.68, "RPBE": 1.89, "BEEF-vdW": 1.89, "r²SCAN+rVV10": 1.9}, {"member": "10.3 on each nm²", "note": "The clean slab may be a magnet, as its test with spin gave no usable energy. The state on the face isn't the lowest that was found. A structure with one of the film's atoms moved by over 1.5 Å lies 0.73 eV lower, in rev-vdW-DF2 on the structures' mesh, and such structures weren't sought for themselves. ", "rev-vdW-DF2": 1.47, "RPBE": 1.46, "BEEF-vdW": 1.53, "r²SCAN+rVV10": 1.65}], "agreement": {"margin": 0.05, "all methods": {"on_each_member's_sign": {"agree": 3, "disagree": 0}, "on_each_pair's_order": {"agree": 3, "disagree": 0}}, "RPBE against rev-vdW-DF2": {"on_each_member's_sign": {"agree": 3, "disagree": 0}, "on_each_pair's_order": {"agree": 3, "disagree": 0}, "mean_difference": 0.123, "mean_absolute_difference_as_percent_of_the_mean_size": 6.3, "mean_absolute_difference_in_changes_between_members_as_percent_of_their_mean_size": 14.1}, "BEEF-vdW against rev-vdW-DF2": {"on_each_member's_sign": {"agree": 3, "disagree": 0}, "on_each_pair's_order": {"agree": 3, "disagree": 0}, "mean_difference": 0.15, "mean_absolute_difference_as_percent_of_the_mean_size": 7.3, "mean_absolute_difference_in_changes_between_members_as_percent_of_their_mean_size": 9.6}, "r²SCAN+rVV10 against rev-vdW-DF2": {"on_each_member's_sign": {"agree": 3, "disagree": 0}, "on_each_pair's_order": {"agree": 3, "disagree": 0}, "mean_difference": 0.23, "mean_absolute_difference_as_percent_of_the_mean_size": 11.2, "mean_absolute_difference_in_changes_between_members_as_percent_of_their_mean_size": 7.1}}}]}